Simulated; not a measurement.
{"step": "Ga–H → H in one of that atom's back bonds, in a cell of charge −1", "site": "a dangling bond on Ga, backed by two As and one O", "place": "0.5 Å into the In₀.₅Ga₀.₅As from interface 1, the upper cation-terminated (001) face of In₀.₅Ga₀.₅As under Al₂O₃", "stack": "Al₂O₃ on cation-terminated In₀.₅Ga₀.₅As(001)", "series": ["H that leaves one passivated site, to end in a back bond (at H114, a dangling bond on Ga, backed by two As and one O) in a stack of Al₂O₃ on cation-terminated In₀.₅Ga₀.₅As(001), by the charge", "the step X–H → H in one of that atom's back bonds, in a cell of charge −1 (X is the site's own atom), at the dangling bonds in a stack of Al₂O₃ on cation-terminated In₀.₅Ga₀.₅As(001)"], "model": "The clean cell has 262 atoms and is 11.8 × 11.7 Å in the plane. It repeats 19 Å of In₀.₅Ga₀.₅As and 13 Å of amorphous Al₂O₃, with no vacuum. The cell is a periodic stack of 19 Å of In₀.₅Ga₀.₅As(001), at its own r²SCAN lattice in the plane, and 13 Å of amorphous Al₂O₃, of about 3.2 g/cm³. The alloy is ordered, with In and Ga in alternate planes that are normal to the interface. The channel's two faces have 19 In–O, 14 Ga–O and 2 Ga–H bonds. The film has just enough oxygen to close every shell. The learned potentials NEP89 and PET-MAD melted the film and cooled it over about 140 ps, with restraints that kept the faces' chosen bonds, the layers and a small dipole, and kept it from crystallising. It was chosen from several such quenches for a clean gap and a weak field in the channel, in r²SCAN. r²SCAN made and undid 12 defects in it, to let it settle, and relaxed its atoms and its period. A real interface has many local structures, and this is only one model. The disorder of so small a cell leaves a built-in field of about 0.5 V/nm in the film, in HSE06, which shifts its levels with depth.", "method": "Plane-wave PAW DFT in our DFT code, with waves that fade out about a cutoff of 510 eV and end at 561, the one k-point (¼, ¼, ¼) and 0.01 eV of Gaussian smearing. A model of springs sketched routes for this step, with its possible partners and the sides from which they meet. A learned potential followed those, and proposed 2 routes. The meta-GGA r²SCAN took a single point at each one's top, and relaxed the ends of each, with all atoms free in a fixed lattice. It ran a climbing-image nudged elastic band of five inner images on 1 of them. The screened hybrid HSE06 then relaxed that route's ends and band again. The values in the double range-separated hybrid HISS are single points on HSE06's structures. A charge's periodic images are removed by this study's own solution of Komsa and Pasquarello's model for layered dielectrics. A band edge is the bulk's in the same functional, lined up by the potential in its layer. Every functional's start, top and end were solved with a search for lower electronic states. This is one step at one site of one model, and another mechanism can be lower. The energies have no vibrations, tunnelling or temperature.", "known_errors": "Against 10 measured activation energies of H₂'s reaction with dangling bonds and of the H's loss, with zero-point terms, HSE06 was 0.35 eV off on average (16% of their size). That missed our marks, but beat predicting no change between like cases. The others' mean misses were: HISS 0.36 eV (17%), r²SCAN 0.39 eV (18%). At the Si and Ge of a channel, its barriers counted from H₂ in the gas were on average 0.33 eV too low (21%), and its energies to free an H atom 0.48 eV too high (18%). Some of the measured barriers count from H₂ dissolved in the oxide, which could move that first error by 0.1 eV (6%) either way. Those are all in Si, SiGe, SiC or SiO₂, and no other material's, passivant's or step's energy was checked. This stack's HSE06 barrier for holes from In₀.₅Ga₀.₅As into amorphous Al₂O₃, as a mean over its interfaces, is 0.50 eV (19%) under one laboratory's measurement. This stack's HSE06 barrier for electrons from the valence edge of In₀.₅Ga₀.₅As into amorphous Al₂O₃, as a mean over its interfaces, is 0.08 eV (2%) under the median of 2 laboratories' measurements. In 162 cases drawn at random, a wider search from another seed found a top over 0.1 eV lower in r²SCAN for 11, by up to 1.05 eV (65% of its barrier). In 124 cases, VASP's r²SCAN barrier on the same structures differed by 0.01 eV on average (0.9%).", "notes": ["In HSE06 and r²SCAN H263 ends on As93 alone, and not midway in a bond.", "In r²SCAN throughout the step a carrier stays in the stack's own bands, or on atoms further from the site, so the reacting atoms have another charge than the cell's, and the energies have no correction.", "In HSE06 and HISS the start has spin or a change of bonds elsewhere in the stack. Its energy then depends on this thin cell, so no barrier or reaction energy uses it.", "In HSE06 and HISS the top has spin or a change of bonds elsewhere in the stack. Its energy then depends on this thin cell, so no barrier or reaction energy uses it.", "In HSE06 and HISS the end has spin or a change of bonds elsewhere in the stack. Its energy then depends on this thin cell, so no barrier or reaction energy uses it."], "conventions": "The reaction energy is the end's less the start's. Each is this route's own local minimum, with the reactants or the products side by side, and their lowest form can lie well under it. Atoms keep their numbers in the clean stack, but for added ones and the site's own H, which follow those, and z runs across the layers. Each near atom is given in one periodic image, so a bond may cross the cell's edge. An IAO charge is an atom's charge in our DFT code's intrinsic atomic orbitals. This thin cell's gap is wider than the bulk's, so it can hold a carrier on atoms that it would leave in a thick layer.", "bonds_in_HSE06": {"broken": ["As93–Ga102", "Ga102–H263"], "formed": ["As93–H263"]}, "barrier_eV": {"r²SCAN": 1.34}, "reverse_barrier_eV": {"r²SCAN": 0.05}, "reaction_energy_eV": {"r²SCAN": 1.29}, "paths": {"HSE06": {"distance_along_it_angstrom": [0.0, 0.51, 1.09, 1.66, 2.27, 2.44, 2.98], "uncorrected_energy_eV": [0.0, 0.07, 0.49, 1.06, 1.41, 1.38, 1.3], "lengths_angstrom": {"As93–Ga102": [2.59, 2.62, 2.93, 3.23, 3.32, 3.35, 3.54], "As93–H263": [3.3, 3.11, 2.75, 2.33, 1.8, 1.67, 1.55], "Ga102–H263": [1.56, 1.55, 1.53, 1.54, 1.72, 1.82, 2.05]}}, "r²SCAN": {"distance_along_it_angstrom": [0.0, 0.45, 0.86, 1.36, 1.83, 2.31, 2.88], "uncorrected_energy_eV": [0.0, 0.05, 0.26, 0.73, 1.16, 1.34, 1.29], "lengths_angstrom": {"As93–Ga102": [2.58, 2.62, 2.77, 3.08, 3.26, 3.32, 3.49], "As93–H263": [3.3, 3.17, 2.92, 2.59, 2.2, 1.79, 1.58], "Ga102–H263": [1.55, 1.55, 1.54, 1.52, 1.56, 1.72, 1.97]}}}, "hydrogen's_vibrations_in_r²SCAN": {"moving_atoms_with_all_others_held": ["H263"], "harmonic_modes_per_cm": {"start": [534, 617, 1933], "top": [291, 671, 1138], "end": [578, 678, 1564]}, "note": "The top's unstable mode needs atoms that are held here, so it isn't among these, and the top's zero-point term keeps a mode too many.", "zero_point_energy_to_add_eV": {"barrier": {"H": -0.061, "D": -0.043}, "reverse_barrier": {"H": -0.045, "D": -0.032}, "reaction_energy": {"H": -0.016, "D": -0.012}}}, "rates": {"about": "Estimates as (kT/h) exp(−barrier/kT), with any zero-point term above, and with no entropy or tunnelling. They are for atoms that already lie as at that end, so the supply of a reactant isn't in them. A barrier under 0.15 eV has none, nor has a path with no top between its ends, or an end that is held or that lies over a dip. The isotope ratio is from the harmonic partition functions of the modes above. An error of 0.1 eV is a factor of 18 at 125 °C, and of 6 at 400 °C.", "forward at 125 °C": {"log10_per_second": {"r²SCAN": -3.3}, "rate_over_that_with_D_for_every_moving_H": 1.5}, "forward at 400 °C": {"log10_per_second": {"r²SCAN": 3.6}, "rate_over_that_with_D_for_every_moving_H": 1.2}}, "electrons_in_HSE06": {"gap of In₀.₅Ga₀.₅As, eV": 0.52, "start": {"iao_charges": {"H263": -0.12, "Ga102": 0.42, "As93": -0.22}, "hirshfeld_spins": {"In7": 0.3, "As10": 0.11, "As15": 0.09, "O117": 0.08}}, "top": {"iao_charges": {"H263": -0.02, "Ga102": 0.4, "As93": -0.17}, "hirshfeld_spins": {"In7": 0.31, "As10": 0.11, "As15": 0.09, "O117": 0.08}}, "end": {"iao_charges": {"H263": -0.01, "Ga102": 0.31, "As93": -0.09}, "hirshfeld_spins": {"In7": 0.3, "As10": 0.11, "As15": 0.09, "O117": 0.08}}}, "ends_in_HSE06": {"start": [{"atom": "H263", "bonds_angstrom": {"Ga102": 1.556}}, {"atom": "Ga102", "bonds_angstrom": {"H263": 1.556, "O108": 1.911, "As94": 2.456, "As93": 2.586}, "bond_angles_degrees": [102.8, 105.3, 105.8, 110.5, 113.1, 119.5]}, {"atom": "As93", "bonds_angstrom": {"Ga88": 2.521, "Ga102": 2.586, "In103": 2.591, "In85": 2.631}, "bond_angles_degrees": [95.6, 107.3, 108.7, 111.0, 115.7, 118.1]}], "end": [{"atom": "H263", "bonds_angstrom": {"As93": 1.548}}, {"atom": "Ga102", "bonds_angstrom": {"O108": 1.973, "As94": 2.64}, "bond_angles_degrees": [99.0]}, {"atom": "As93", "bonds_angstrom": {"H263": 1.548, "Ga88": 2.481, "In103": 2.582, "In85": 2.666}, "bond_angles_degrees": [96.9, 103.2, 106.3, 110.1, 118.2, 118.9]}]}, "near_atoms_in_HSE06_angstrom": {"start": {"H263": [1.17, -0.39, 1.26], "Ga102": [0.41, -1.3, 0.25], "As93": [-0.83, 0.42, -1.23], "O108": [-0.59, -2.64, 1.16], "In103": [-2.05, 2.32, 0.04], "As94": [1.91, -2.52, -1.27], "O115": [-2.36, 1.69, 2.02], "Ga88": [0.55, 1.95, -2.69], "In85": [-2.5, -0.92, -2.76], "O182": [0.16, -1.05, 3.73], "As96": [1.93, 3.31, -1.08], "Al241": [-0.4, -2.67, 2.98], "O106": [-1.07, 4.03, 0.63], "O167": [-2.14, -1.94, 3.13], "In99": [3.89, 2.06, 0.55], "In101": [-2.35, -3.74, 0.51], "O231": [3.05, -1.64, 3.05], "O111": [4.15, 0.49, 2.0], "As78": [1.89, 0.53, -4.21], "Al147": [1.89, -0.86, 4.17], "O256": [1.16, -3.66, 3.35], "O155": [2.56, 0.76, 4.47], "Al145": [4.59, -1.18, 2.31], "In97": [3.81, -3.62, 0.26], "Al202": [3.9, 1.37, 3.49], "As79": [-0.82, 3.47, -4.17]}, "top, those over 0.1 Å from the start": {"H263": [0.0, 0.0, 0.0], "Ga102": [0.6, -1.5, 0.58], "As93": [-0.9, 0.71, -1.38], "O108": [-0.56, -2.85, 1.26], "In103": [-2.16, 2.43, 0.02], "Ga88": [0.55, 2.11, -2.8], "Al241": [-0.42, -2.75, 3.05], "As79": [-0.83, 3.58, -4.27]}, "end, those over 0.1 Å from the start": {"H263": [-0.17, 0.14, -0.47], "Ga102": [0.6, -1.32, 0.74], "As93": [-1.05, 0.83, -1.54], "O108": [-0.56, -2.82, 1.28], "In103": [-2.23, 2.49, 0.05], "Ga88": [0.59, 2.16, -2.84], "Al241": [-0.42, -2.76, 3.07], "As79": [-0.84, 3.59, -4.29]}}, "run_times": ["r²SCAN relaxation in our DFT code (262 atoms): 176 s on 16 vCPUs (AMD EPYC).", "r²SCAN single point with a search for lower states in our DFT code, 4 runs (262 atoms): 114 to 435 s each on 32 vCPUs (AMD EPYC, Intel Xeon).", "sketches of the reaction's routes from a model of springs: 5 s on 2 vCPUs (AMD EPYC).", "searches for saddles and their ends with a learned potential, and not DFT (262 atoms): 18 s on one shared H100.", "r²SCAN single point in our DFT code, 2 runs (262 atoms): 360 to 382 s each on 16 vCPUs (AMD EPYC 9755, Intel Xeon).", "r²SCAN relaxation of a reaction's end in our DFT code, 4 runs (262 atoms): 335 to 565 s each on 16 vCPUs (AMD EPYC, AMD EPYC 9755, Intel Xeon).", "r²SCAN elastic band in our DFT code (262 atoms): 2,549 s on 32 vCPUs (Intel Xeon).", "HSE06 single point with a search for lower states in our DFT code, 5 runs (262 atoms): 67 to 93 s each on one H100.", "HSE06 relaxation in our DFT code (262 atoms): 330 s on 32 vCPUs (AMD EPYC).", "HSE06 single point with a search for lower states in our DFT code (262 atoms): 55 s on one H200.", "HSE06 relaxation of a reaction's end in our DFT code, 2 runs (262 atoms): 35 to 36 s each on one H100.", "HSE06 elastic band in our DFT code (262 atoms): 258 s on one H100.", "HISS single point with a search for lower states in our DFT code, 4 runs (262 atoms): 74 to 105 s each on one H100.", "r²SCAN displacements of hydrogen in our DFT code, 3 runs (262 atoms): 557 to 1,516 s each on 16 vCPUs (AMD EPYC, Intel Xeon)."]}